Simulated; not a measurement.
{"formula": "YCoAl", "space_group": "Pnma", "property": "plasma frequency and Fermi velocity", "method": {"name": "r²SCAN", "program": "The DFT code and BoltzTraP2 26.3.1", "known_error": "In our tests on 28 metals, its plasma frequencies missed the measured ones by 13% in the median and were mostly too high, most of all in the magnets Fe and FeSn, at 1.7 and 2.6 times the measured."}, "notes": ["BoltzTraP2 interpolated the bands from 1008 irreducible k-points. The sums over the Fermi surface are at 300 K, without spin–orbit coupling, averaged over magnetic domains. The plasma frequency is Drude's, unscreened. All electrons are taken to have one mean free path λ, which isn't calculated. Correlations that make electrons heavier are left out.", "These are the figures of the magnetic order that is given, and can change much with that order.", "The remaining notes are on the crystal's structure and ground state.", "r²SCAN puts the magnetic metals Cr, Fe and Co too low in energy beside many of their compounds, so one that has been made can seem unstable, most of all where that element is among its competing phases."], "caution": "The crystal's structure or ground state is in some doubt; see the notes after the results.", "values": {"plasma_frequency_eV": 1.88, "rms_fermi_velocity_1e5_m_per_s": 2.48, "resistivity_times_mean_free_path_1e-16_ohm_m2": 37.9, "lowest_plasma_frequency_eV": 1.37, "highest_plasma_frequency_eV": 2.4, "resistivity_times_mean_free_path_along_best_axis_1e-16_ohm_m2": 23.1, "resistivity_times_mean_free_path_along_worst_axis_1e-16_ohm_m2": 78.6}, "structure": {"cell": {"a": 6.736, "b": 4.056, "c": 7.885}, "sites": [["Y", "4c", 0.0311, 0.25, 0.1766], ["Co", "4c", 0.2719, 0.25, 0.8698], ["Al", "4c", 0.1362, 0.25, 0.5533]], "relaxed_in": "r²SCAN", "starting_structure": "a calculated one from the Open Quantum Materials Database"}, "ground_state": {"method": "r²SCAN", "program": "dft", "energy_above_hull_meV_per_atom": 37, "magnetic_order": "antiferromagnetic"}, "notes_on_the_results": {"notes": ["The plasma frequency is 2.40 eV along a, 1.73 along b and 1.37 along c, with a root mean square of 1.88. On their own k-mesh, these sums have 0.40 states per eV and atom at the Fermi level.", "The resistivity times λ is 23.1 × 10⁻¹⁶ Ω m² along a, 43.2 along b and 78.6 along c, with a harmonic mean of 37.9.", "The remaining notes are on the crystal's structure and ground state.", "Another structure of this formula, one built by analogy with a form of YCoGa, in space group Pnma too but with its atoms arranged differently, lies 32 meV per atom below the crystal.", "Only some starts reach its moments, and DFT often gives such a metal moments that the real one lacks, so this one's may not be real.", "In its magnetic order, a distortion shifts atoms by up to 0.01 Å, which is averaged out in the structure that is given."]}, "run_times": {"this_property": ["r²SCAN single point with band energies, 10 runs (24 atoms, 252 k-points, spin-polarised): from 45 s (bands at 53 k-points) to 2.2 min (bands at 320 k-points) on 16 vCPUs (AMD EPYC), summing to 17 min.", "BoltzTraP2, band interpolation and Boltzmann transport, 4 runs (24 atoms, 22 bands): from 4 s (53 irreducible k-points) to 8 s (1,008 irreducible k-points) on 4 vCPUs (Intel Xeon), summing to 21 s.", "Together these used 4.6 vCPU-hours."]}}